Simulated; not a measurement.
{"formula": "La10Al5Br4", "space_group": "I4/mcm", "property": "electric field gradients and quadrupole couplings", "method": {"name": "r²SCAN+rVV10", "program": "dft", "known_error": "In our tests on 74 crystals, none a known magnet or with a U, 83 quadrupole couplings lay typically 10% from the measured ones, but small ones can be far off, and in four salts with nearly degenerate d orbitals Fe's Mössbauer splittings were mostly 1.6 to 3 times too large."}, "notes": ["The gradients are for atoms at rest. Vzz is the tensor's principal value of largest size. A coupling is the size of eQVzz/h, for the isotope's tabulated quadrupole moment Q (Stone, IAEA, INDC(NDS)-0833, 2021). A site's number counts its element's sites in the structure's order.", "The gradients are those of the magnetic state, whose order, uneven filling of the orbitals or slight distortion can give a site a gradient or an asymmetry that the structure's symmetry forbids. Where it makes a site's atoms differ, the largest is given. An NQR line leaves out the hyperfine field of that order, which would split it."], "caution": "The crystal's structure or ground state is in some doubt; see the notes after the results.", "structure": {"cell": {"a": 8.252, "c": 32.943}, "sites": [["La", "8f", 0, 0, 0.1531], ["La", "16l", 0.1695, 0.6695, 0.2029], ["La", "16l", 0.1713, 0.6713, 0.0714], ["Al", "4a", 0, 0, 0.25], ["Al", "16l", 0.1181, 0.6181, 0.3655], ["Br", "8f", 0, 0, 0.0558], ["Br", "8h", 0.3578, 0.8578, 0]], "relaxed_in": "r²SCAN+rVV10", "starting_structure": "a measured one from the Crystallography Open Database"}, "values": {"sites": {"La1": {"Vzz_1e21_V_per_m2": -2.89, "asymmetry": 0.0, "isotope": "139La", "quadrupole_coupling_size_MHz": 14.4, "highest_NQR_line_MHz": 3.09}, "La2": {"Vzz_1e21_V_per_m2": 4.74, "asymmetry": 0.66, "isotope": "139La", "quadrupole_coupling_size_MHz": 23.6, "highest_NQR_line_MHz": 4.83}, "La3": {"Vzz_1e21_V_per_m2": -8.39, "asymmetry": 0.41, "isotope": "139La", "quadrupole_coupling_size_MHz": 41.8, "highest_NQR_line_MHz": 8.8}, "Al1": {"Vzz_1e21_V_per_m2": -2.12, "asymmetry": 0.0, "isotope": "27Al", "quadrupole_coupling_size_MHz": 7.5, "highest_NQR_line_MHz": 2.25}, "Al2": {"Vzz_1e21_V_per_m2": 0.69, "asymmetry": 0.69, "isotope": "27Al", "quadrupole_coupling_size_MHz": 2.43, "highest_NQR_line_MHz": 0.678}, "Br1": {"Vzz_1e21_V_per_m2": -7.67, "asymmetry": 0.0, "Vzz_axis": "along c (towards a neighbouring La)", "isotope": "79Br", "quadrupole_coupling_size_MHz": 57.3, "highest_NQR_line_MHz": 28.6}, "Br2": {"Vzz_1e21_V_per_m2": 6.44, "asymmetry": 0.65, "Vzz_axis": "along c", "isotope": "79Br", "quadrupole_coupling_size_MHz": 48.1, "highest_NQR_line_MHz": 25.6}}}, "ground_state": {"method": "r²SCAN+rVV10", "program": "dft", "energy_above_hull_meV_per_atom": 0, "magnetic_order": "ferrimagnetic", "kind_of_order_is_decided_in_this_method": false}, "notes_on_the_results": {"notes": ["By Löwdin's projections, Br1's p orbital along the axis of Vzz holds 1.81 electrons, and the two across it 1.73 each on average; Br2's p orbital along the axis of Vzz holds 1.74 electrons, and the two across it 1.82 each on average. These counts move charge from anions to cations, so they compare only between sites with like neighbours, and to about 0.03 electron. In our tests an imbalance of under 0.2 electron followed the gradient poorly.", "At La1, La2, La3, Al1 and Al2, a coarser mesh of k-points may change the gradient by up to a quarter, or by 0.04 × 10²¹ V/m² where it is small.", "The remaining notes are on the crystal's structure and ground state.", "DFT often gives a metal weak moments that the real one lacks, so this one's may not be real."]}, "run_times": {"this_property": ["r²SCAN+rVV10 single point with electric field gradients, 2 runs (38 atoms, spin-polarised): 2.1 min (75 k-points) and 3.1 min (100 k-points) on 16 vCPUs (AMD EPYC).", "r²SCAN+rVV10 single point, 2 runs (38 atoms, 72 k-points, spin-polarised): 3.0 to 4.3 min each on 16 vCPUs (AMD EPYC).", "Together these used 3.4 vCPU-hours."]}}